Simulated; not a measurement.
{"formula": "Fe4Pt", "space_group": "I4/m", "property": "dilute substitutional solute", "of": {"solute": "Al"}, "method": {"name": "r²SCAN supercell, relaxed in a fixed cell and corrected for its strain", "program": "dft", "known_error": "In pure non-magnetic metals, plain r²SCAN missed 22 measured heats of solution by 0.13 eV on average and up to 0.5, 32 changes of volume by 0.6 Å³ and up to 3.8, with transition metals' the worst, and 18 bindings with a vacancy by 0.07 eV and up to 0.2, and all three heats at saturation were 0.3 to 0.7 eV too high; no compound was checked; no magnet was checked in this functional."}, "notes": ["One atom of Al took the place of one of Fe or Pt in a ferromagnetic supercell of 60 atoms that repeats every 9.3 Å, and the atoms were relaxed in the fixed cell. Each of two unlike sites was calculated.", "The values leave out spin–orbit coupling.", "The remaining notes are on the crystal's structure and ground state.", "r²SCAN puts the magnetic metals Cr, Fe and Co too low in energy beside many of their compounds, so one that has been made can seem unstable, most of all where that element is among its competing phases.", "r²SCAN can give a metal moments that are too large, or that the real one lacks, and can choose the wrong order."], "values": {"replaces": "Fe", "heat_of_solution_from_its_element_eV": -0.69, "chemical_potential_of_the_replaced_atom_for_that_heat_from_its_element_eV": -0.06, "heat_of_solution_at_saturation_eV": 0.89, "change_of_volume_Å3_per_solute_atom": 1.0, "solute_moment_μB": -0.1}, "structure": {"cell": {"a": 6.597, "c": 2.901}, "sites": [["Fe", "8h", 0.1899, 0.3944, 0], ["Pt", "2a", 0, 0, 0]], "relaxed_in": "r²SCAN", "starting_structure": "a calculated one from the Alexandria database"}, "ground_state": {"method": "r²SCAN", "program": "dft", "energy_above_hull_meV_per_atom": 5, "magnetic_order": "ferromagnetic"}, "notes_on_the_results": {"notes": ["Its heat of solution on Fe is −0.69 eV, counted from fcc Al (space group Fm-3m), so dissolving it gives off heat. That is for the growth of the host that favours the solute most, with a chemical potential, counted from the element at 0 K, of −0.06 eV for Fe, in equilibrium with solid Fe₃Pt from Alexandria and solid Fe₅Pt from Alexandria. The heat would be −0.57 eV on Pt, in the growth that favours each. At saturation the heat on Fe is 0.89 eV, with chemical potentials, counted from the elements at 0 K, of −1.58 eV for Al and −0.06 eV for Fe, in equilibrium with solid Fe₃Pt from Alexandria, solid Fe₅Pt from Alexandria and solid PtAl from the Materials Project. That heat depends on how stable solid Fe₃Pt and solid Fe₅Pt really are, for which only a predicted structure was used. The higher the heat at saturation, the less dissolves.", "With the Al on Fe, relaxing moves the nearest atoms: 9 Fe by between 0.04 Å inwards and 0.06 Å outwards; 3 Pt by 0.01 Å inwards on average. The Al ends 0.05 Å off the site, and as nearest neighbours has 11 Fe at 2.55 to 3.05 Å and 3 Pt at 2.57 to 2.87 Å. By the cell's stress and the host's bulk modulus, each atom of Al would swell the crystal by 1.0 Å³, or 8% of a mean atom's volume. The Al has a moment of 0.12 μB, against the host's. It changes the crystal's net moment by −3.82 μB.", "On Pt the Al would change the volume by −2.4 Å³, has a moment of 0.13 μB against the host's, and has 12 Fe at 2.59 to 2.85 Å and 2 Pt at 2.90 Å.", "No site between the atoms was calculated. Each cell was relaxed again after the Al had been pushed 0.3 Å off its place, so that no symmetry could hold it. That gained no more than 0.02 eV. A lower form may still have been missed. Zero-point motion and the entropy of vibrations are left out."]}, "run_times": {"this_property": ["Choice of a supercell: 3 s on 16 vCPUs (AMD EPYC).", "r²SCAN single point, 5 runs (spin-polarised): from 41 s (5 atoms, 2,400 k-points) to 16 min (60 atoms, 200 k-points) on 16 vCPUs, summing to 25 min.", "r²SCAN relaxation in a fixed cell, 6 runs (60 atoms, 3×3×3 k-mesh, spin-polarised): from 57 s (3 steps) to 5.7 min (5 steps) on 16 vCPUs (Intel Xeon), summing to 22 min.", "Together these used 13 vCPU-hours.", "Its runs, timed or not, include those on the perfect crystal, but not any shared ones behind its elements' energies and its competing phases."]}}